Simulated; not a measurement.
{"series": "XPS lines: the Si vacancy in a stack of Si₃N₄ on Si(001), by its depth at interface 2, Si(001) under Si₃N₄", "what_changes": "its depth. The atom with the hole differs too, as each member says", "about": "These values are gathered from the members' own records, and the series may have further members that aren't given here. A pair of members is compared in the methods that have both. The methods disagree on it if two put it in opposite orders, each by more than any stated margin, and it's otherwise too close to tell if one is within that margin. Signs are counted likewise. A percentage is null where the mean size is within the margin. Agreement between methods doesn't show that they're right.", "quantities": [{"quantity": "the change that the defect makes in an atom's Si 2p binding energy, in eV, with the defect in charge −1", "methods_and_checks": ["XPS binding energies by ΔSCF in VASP 6.6.1, with plane waves to 420 eV and PAW potentials, in the screened hybrid HSE06, the meta-GGA r²SCAN and the GGA PBEsol, each self-consistent. A binding energy is the total energy with one core electron taken from one atom, less the ground state's, with the atoms held. The valence electrons relax about the hole. The hole is spherical and has no spin, and the other core electrons are frozen, so there are no multiplets, spin–orbit splittings, satellites or widths. The structures were relaxed beforehand in our DFT code's HSE06. The runs have the one k-point (¼, ¼, ¼). The electron leaves the cell, and the hole's periodic images are removed by this study's own solution of Komsa and Pasquarello's model, with the layers' calculated optical permittivities. That leaves a lone hole at its nearest interface, with the thick layer on each side going on for ever, and with any layer of under 8.5 Å between them as it is. No layer has free carriers. The defect has the lowest form that a search found near its site, from starts that were built by rule or proposed by learned potentials. It's named as it was built, and its bonds show what it became. Only a few of the added and near atoms have a hole. Most near ones were picked for a bond to an added atom or for the largest change of their potential in our DFT code, so they aren't typical. Each charge has the spin that a search for lower electronic states found in our DFT code, and keeps it with the hole. Of the charges that stayed at the defect, those given are up to three that HSE06 has lowest as the Fermi level crosses the gap of Si, with the one at its top, and the neutral one of a bare O vacancy. None under −4 was tried, and those over +4 only for some impurities and added protons. The defect's own images are removed by that model too, with static permittivities, and its cell is lined up with the clean stack at the far atoms. Each binding energy is calculated as a difference from the same line in a gas, and put on an absolute scale by the measured Si 2p at 107.3 eV in SiH₄ (as given in Ozaki, arXiv:1607.05544, 2016). A shift uses no measured value. The valence edge of Si is its bulk's, at the layer's middle in the clean stack, in each functional's own bands, and a crystal's includes spin–orbit coupling. Its distance from this cell's last filled level is our DFT code's, with r²SCAN's for PBEsol. A measurement from the Fermi level is higher by that level's height over the edge. Against measurements, this study's HSE06 values (r²SCAN's at metals) were off on average by 0.32 eV (28.4%) in 55 shifts of atoms at interfaces or defects (with the right sign in 50 of the 51 of 0.3 eV or more), 0.33 eV (12.1%) in 16 shifts between layers (with the right sign in 16 of the 16 of 0.3 eV or more) and 0.42 eV (42% of a typical shift of 1 eV) in 38 lines counted from another element's or from a metal's Fermi level. Our marks are 25% with nine right signs in ten for each of the first two groups, and 0.5 eV for the third. By those, the first misses. Without GeO₂'s values, whose miss led us to change Ge's PAW file, the first group was 0.29 eV (26.6%) off, and the first misses. 49 more measured values have no calculated one. A measured peak's assignment to a bonding is itself often inferred, and some were measured on another shell, as Ga's and Ge's 3d. Of the shifts in the first two groups, Si's 36 were 0.20 eV (10.8%) off. As a test of the frozen core, HSE06's shifts between gas molecules were set against all-electron ΔSCF in PySCF: Si 2p was, on average over 5 shifts, 0.26 eV (12%) too large. Each value is one atom's, in one small model, and atoms of one bonding differ by a few tenths of an eV in a glass. The core is frozen but for the hole."], "members": [{"member": "a vacancy of Si (built at Si21), 3.8 Å into the Si from interface 2: Si13, 2.5 Å from the defect's centre, with bonds to three Si and one N", "note": "With the defect in charge −1, Si13 lies 1.6 Å from its own site in the clean stack.", "HSE06": 0.53, "r²SCAN": 0.53, "PBEsol": 0.48}, {"member": "a vacancy of Si (built at Si21), 3.8 Å into the Si from interface 2: Si31, 2.1 Å from the defect's centre, with bonds to three Si", "note": "With the defect in charge −1, Si13 lies 1.6 Å from its own site in the clean stack.", "HSE06": -1.01, "r²SCAN": -1.0, "PBEsol": -0.85}, {"member": "a vacancy of Si (built at Si59), 9.3 Å into the Si from interface 2: Si66, 2.3 Å from the defect's centre, with bonds to four Si", "note": "With the defect in charge −1, a neighbouring Si has moved into the vacant site.", "HSE06": -0.4, "r²SCAN": -0.4, "PBEsol": -0.37}], "agreement": {"margin": 0.1, "all methods": {"on_each_member's_sign": {"agree": 3, "disagree": 0}, "on_each_pair's_order": {"agree": 3, "disagree": 0}}, "r²SCAN against HSE06": {"on_each_member's_sign": {"agree": 3, "disagree": 0}, "on_each_pair's_order": {"agree": 3, "disagree": 0}, "mean_difference": 0.00333, "mean_absolute_difference_as_percent_of_the_mean_size": 0.5, "mean_absolute_difference_in_changes_between_members_as_percent_of_their_mean_size": 0.6}, "PBEsol against HSE06": {"on_each_member's_sign": {"agree": 3, "disagree": 0}, "on_each_pair's_order": {"agree": 3, "disagree": 0}, "mean_difference": 0.0467, "mean_absolute_difference_as_percent_of_the_mean_size": 12.4, "mean_absolute_difference_in_changes_between_members_as_percent_of_their_mean_size": 13.6}}}]}